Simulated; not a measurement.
{"material": "LaZn on InAlP₂(001)", "family": "metallic compounds on III–V and II–VI semiconductors", "design": {"semiconductor": "InAlP2", "face": "(001)", "contact": "LaZn"}, "name": "LaZn on InAlP₂(001)", "semiconductor": "InAlP2", "semiconductor_face": "(001)", "contact": "LaZn", "contact_structure": "relaxed from COD 9008827", "contact_space_group": "Pm-3m", "spin": "none, so any magnetic order is left out", "terminating_element": null, "segregated_element": null, "method": "Periodic cells of alternating semiconductor and contact, each with two interfaces and its own orientation of the contact, which takes the strain. The learned potential PET-MAD chose each cell's endings and arrangement. Our DFT code then relaxed all but the semiconductor's middle in r²SCAN (PAW, 480 eV). A barrier joins r²SCAN's Fermi level to the bulk's HSE06 band edges through the electrostatic potential in that middle, with spin–orbit coupling in the valence edge. It and the interface energy are means of the cell's two interfaces. The interface energy is against the bulk semiconductor and the strained contact, whose strain energy is the learned potential's, at the chemical potentials given, which are in the middle of any range that is left free, and against the pure element for any added atoms. That with no reservoir has each cell at the potentials that favour it least, of those that the two crystals allow with the difference between the two mixed elements held as given. A relaxation has settled once its forces are under 0.12 eV/Å and the next step promises under 0.03 eV, or once they are under 0.35 eV/Å and two steps have gained under 0.03 eV.", "check_against_measurements": {"summary": "This method failed its comparison with measurements on such contacts. Against 47 published barriers of cleanly laid contacts on III–V crystals, nearly all pure metals and two on an antimony-covered face, it was 0.30 eV off (root mean square), and 0.19 eV too low on average. The difference between two contacts on one crystal was 0.22 eV off, which is worse than the 0.17 eV of predicting none, though the difference between two semiconductors under one metal did beat that. These compounds, the ordered alloys and interface energies are unchecked. So these values are this method's, and aren't known to be a real contact's.", "properties": {}}, "notes": ["every interface is clean and at 0 K; the search lets the outer 3 to 4 Å of each crystal mix, which for a reactive metal can take up most or all of the contact, as that may be only 11 Å thick", "the search is short and can miss the lowest arrangement, and the barriers have no image lowering or band bending", "the k-mesh is shifted to leave out the zone's centre, so states at a band's very edge aren't sampled; a negative barrier means that the Fermi level lies in the band, and its size is rough", "VASP supplied the band edges' small steps from the k-mesh to the true extrema, and the spin–orbit shift", "the two mixed elements' chemical potentials differ as the energies of formation of InP and AlP do, or as nearly as the contact allows", "InAlP₂ is an ordered crystal, which stands for the alloy with equal parts"], "caution": "Some of these results are doubtful; see the notes after them.", "electron_barrier_eV": 0.61, "hole_barrier_eV": 1.63, "hse06_band_gap_eV": 2.23, "interface_energy_J_per_m2": -1.91, "interface_energy_with_no_reservoir_J_per_m2": -1.42, "values_are": "means over the cells", "cells_without_a_result": 0, "barrier_standard_error_eV": 0.15, "barrier_standard_error_is": "from the difference between a cell's two interfaces", "chemical_potentials_against_the_elements_eV": {"In": -0.36, "Al": -1.1, "P": -0.36, "La": -0.34, "Zn": -0.34}, "cells": [{"contact_face": "(210)", "contact_strains_percent": [6.9, -4.4], "area_angstrom2": 64.4, "formula": "Al16In16La16P39Zn14", "electron_barrier_eV": 0.5, "hole_barrier_eV": 1.73, "interface_energy_J_per_m2": -1.94, "rough_electron_barriers_at_the_semiconductors_upper_and_lower_faces_from_the_field_in_its_middle_eV": [0.66, 0.34], "k_mesh": [4, 4, 1], "largest_force_eV_per_angstrom": 0.111, "relaxation_settled": true, "thickest_mixed_layer_angstrom": 4.4, "contact_atoms": 30, "contact_atoms_over_3.6_angstrom_from_the_semiconductors": 7, "structure_from_the_learned_potential": {"lattice_angstrom": [[8.024, 0.0, 0.0], [0.0, 8.024, 0.0], [-3.99, 0.258, 36.328]], "species": ["Zn", "Zn", "Zn", "P", "Zn", "La", "La", "La", "La", "P", "P", "P", "P", "La", "La", "In", "In", "In", "In", "P", "P", "P", "P", "Al", "Al", "Al", "Al", "P", "P", "P", "P", "In", "In", "In", "In", "P", "P", "P", "P", "Al", "Al", "Al", "Al", "P", "P", "P", "P", "In", "In", "In", "In", "P", "P", "P", "P", "Al", "Al", "Al", "Al", "P", "P", "P", "P", "In", "In", "In", "In", "P", "P", "P", "P", "Al", "Al", "Al", "Al", "P", "P", "P", "P", "La", "La", "La", "La", "Zn", "Zn", "P", "P", "Zn", "Zn", "La", "La", "Zn", "Zn", "La", "La", "Zn", "Zn", "La", "La", "Zn", "Zn"], "cartesian_positions_angstrom": [[8.036, 5.64, -16.626], [3.967, 5.629, -16.635], [2.003, 6.708, -15.325], [6.034, 1.893, -15.116], [2.015, 1.674, -14.872], [7.986, 3.992, -14.057], [4.057, 3.988, -14.061], [7.977, 0.07, -12.983], [4.06, 0.063, -12.978], [2.011, 2.257, -12.418], [2.007, 5.854, -12.399], [6.021, 5.827, -12.348], [6.02, 2.267, -12.114], [3.999, 4.005, -10.69], [0.02, 4.004, -10.69], [2.013, 6.66, -9.9], [2.012, 1.385, -9.878], [6.026, 6.681, -9.868], [6.024, 1.389, -9.724], [4.013, 5.996, -8.355], [0.012, 5.996, -8.354], [0.037, 2.04, -8.296], [3.983, 2.04, -8.297], [4.009, 8.019, -7.006], [0.014, 8.019, -7.004], [0.01, 4.028, -6.98], [4.013, 4.028, -6.98], [6.023, -0.003, -5.721], [6.023, 4.016, -5.706], [2.012, -0.008, -5.71], [2.012, 4.018, -5.697], [6.018, 6.018, -4.14], [6.018, 2.006, -4.14], [2.006, 6.018, -4.14], [2.006, 2.006, -4.14], [0.0, 6.018, -2.588], [0.0, 2.006, -2.588], [4.012, 6.018, -2.588], [4.012, 2.006, -2.588], [0.0, 0.0, -1.294], [8.024, 4.012, -1.294], [4.012, 8.024, -1.294], [4.012, 4.012, -1.294], [6.018, 0.0, 0.0], [6.018, 4.012, 0.0], [2.006, 0.0, 0.0], [2.006, 4.012, 0.0], [6.018, 6.018, 1.552], [6.018, 2.006, 1.552], [2.006, 6.018, 1.552], [2.006, 2.006, 1.552], [0.0, 6.018, 3.104], [0.0, 2.006, 3.104], [4.012, 6.018, 3.104], [4.012, 2.006, 3.104], [0.0, 0.0, 4.398], [8.024, 4.012, 4.398], [4.012, 8.024, 4.398], [4.012, 4.012, 4.398], [6.018, -0.008, 5.677], [6.018, 4.011, 5.731], [2.006, -0.009, 5.677], [2.006, 4.012, 5.731], [6.014, 1.969, 7.236], [2.002, 1.969, 7.236], [2.002, 6.047, 7.254], [6.012, 6.047, 7.254], [8.02, 1.923, 8.801], [4.008, 1.922, 8.802], [4.007, 6.071, 8.824], [8.018, 6.071, 8.823], [8.023, 3.986, 9.96], [4.011, 3.987, 9.96], [8.019, -0.003, 10.207], [4.007, -0.004, 10.208], [2.005, 3.987, 11.303], [6.016, 3.987, 11.302], [6.014, -0.01, 11.672], [2.002, -0.009, 11.671], [8.02, 5.804, 12.872], [4.009, 5.805, 12.872], [4.01, 2.196, 12.925], [8.02, 2.197, 12.925], [6.012, 0.008, 14.134], [1.997, 0.001, 14.133], [6.018, 3.944, 14.51], [2.007, 3.948, 14.503], [2.002, 6.005, 15.49], [6.027, 6.017, 15.483], [8.032, 7.91, 16.564], [3.99, 7.904, 16.555], [6.016, 1.938, 15.699], [2.007, 1.949, 15.686], [4.026, 4.074, 16.877], [8.025, 4.067, 16.886], [6.022, 6.356, 18.249], [2.013, 6.389, 18.361], [4.045, 1.13, 19.409], [8.081, 1.124, 19.423], [6.04, 3.964, 19.672], [2.029, 4.058, 19.564]]}, "structure_relaxed_in_r2scan": {"lattice_angstrom": [[8.024, 0.0, 0.0], [0.0, 8.024, 0.0], [-3.99, 0.288, 36.423]], "species": ["Zn", "Zn", "Zn", "P", "Zn", "La", "La", "La", "La", "P", "P", "P", "P", "La", "La", "In", "In", "In", "In", "P", "P", "P", "P", "Al", "Al", "Al", "Al", "P", "P", "P", "P", "In", "In", "In", "In", "P", "P", "P", "P", "Al", "Al", "Al", "Al", "P", "P", "P", "P", "In", "In", "In", "In", "P", "P", "P", "P", "Al", "Al", "Al", "Al", "P", "P", "P", "P", "In", "In", "In", "In", "P", "P", "P", "P", "Al", "Al", "Al", "Al", "P", "P", "P", "P", "La", "La", "La", "La", "Zn", "Zn", "P", "P", "Zn", "Zn", "La", "La", "Zn", "Zn", "La", "La", "Zn", "Zn", "La", "La", "Zn", "Zn"], "cartesian_positions_angstrom": [[8.034, 5.643, -16.696], [3.968, 5.63, -16.695], [1.998, 6.857, -15.512], [6.04, 1.919, -15.106], [2.016, 1.69, -14.974], [8.01, 4.021, -14.078], [4.042, 4.014, -14.081], [7.971, 0.088, -13.085], [4.068, 0.085, -13.078], [2.009, 2.23, -12.583], [2.009, 5.874, -12.32], [6.021, 5.839, -12.327], [6.021, 2.197, -12.058], [3.98, 3.956, -10.738], [0.033, 3.957, -10.735], [2.007, 6.777, -9.891], [2.007, 1.51, -9.83], [6.019, 6.659, -9.855], [6.018, 1.353, -9.653], [3.989, 5.976, -8.377], [0.024, 5.976, -8.376], [0.007, 2.033, -8.244], [4.005, 2.032, -8.244], [4.005, 8.0, -7.01], [0.008, 8.0, -7.01], [0.001, 4.027, -6.97], [4.013, 4.026, -6.97], [6.018, -0.013, -5.708], [6.018, 4.027, -5.688], [2.007, -0.016, -5.699], [2.007, 4.019, -5.687], [6.018, 6.018, -4.14], [6.018, 2.006, -4.14], [2.006, 6.018, -4.14], [2.006, 2.006, -4.14], [0.0, 6.018, -2.588], [0.0, 2.006, -2.588], [4.012, 6.018, -2.588], [4.012, 2.006, -2.588], [0.0, 0.0, -1.294], [8.024, 4.012, -1.294], [4.012, 8.024, -1.294], [4.012, 4.012, -1.294], [6.018, 0.0, 0.0], [6.018, 4.012, 0.0], [2.006, 0.0, 0.0], [2.006, 4.012, 0.0], [6.018, 6.018, 1.552], [6.018, 2.006, 1.552], [2.006, 6.018, 1.552], [2.006, 2.006, 1.552], [0.0, 6.018, 3.104], [0.0, 2.006, 3.104], [4.012, 6.018, 3.104], [4.012, 2.006, 3.104], [0.0, 0.0, 4.398], [8.024, 4.012, 4.398], [4.012, 8.024, 4.398], [4.012, 4.012, 4.398], [6.018, -0.006, 5.675], [6.018, 4.013, 5.72], [2.006, -0.005, 5.675], [2.006, 4.013, 5.721], [6.017, 1.974, 7.249], [2.006, 1.974, 7.251], [2.005, 6.046, 7.263], [6.018, 6.045, 7.263], [8.022, 1.939, 8.795], [4.013, 1.938, 8.795], [4.012, 6.073, 8.812], [8.023, 6.073, 8.812], [8.024, 3.997, 9.974], [4.011, 3.997, 9.974], [8.023, 0.004, 10.212], [4.012, 0.003, 10.212], [2.006, 3.999, 11.308], [6.017, 4.0, 11.309], [6.018, -0.003, 11.674], [2.005, -0.003, 11.667], [8.019, 5.793, 12.877], [4.015, 5.792, 12.879], [4.016, 2.198, 12.948], [8.02, 2.201, 12.952], [6.025, -0.016, 14.116], [2.003, -0.019, 14.1], [6.021, 3.912, 14.578], [2.011, 3.918, 14.553], [1.973, 5.98, 15.486], [6.05, 5.988, 15.488], [8.034, 7.91, 16.51], [3.993, 7.876, 16.491], [5.988, 1.933, 15.729], [2.022, 1.943, 15.697], [4.012, 4.095, 16.907], [8.032, 4.07, 16.922], [6.027, 6.337, 18.229], [2.007, 6.456, 18.367], [3.998, 1.199, 19.39], [8.13, 1.18, 19.427], [6.033, 3.987, 19.714], [2.026, 4.052, 19.607]]}}, {"contact_face": "(100)", "contact_strains_percent": [-4.4, -4.4], "area_angstrom2": 64.4, "formula": "Al16In15La20P39Zn15", "electron_barrier_eV": 0.77, "hole_barrier_eV": 1.46, "interface_energy_J_per_m2": -1.89, "rough_electron_barriers_at_the_semiconductors_upper_and_lower_faces_from_the_field_in_its_middle_eV": [0.59, 0.96], "k_mesh": [4, 4, 1], "largest_force_eV_per_angstrom": 0.09, "relaxation_settled": true, "thickest_mixed_layer_angstrom": 5.6, "contact_atoms": 35, "contact_atoms_over_3.6_angstrom_from_the_semiconductors": 7, "structure_from_the_learned_potential": {"lattice_angstrom": [[8.024, 0.0, 0.0], [0.0, 8.024, 0.0], [-3.607, -0.357, 38.736]], "species": ["P", "Zn", "P", "Zn", "Zn", "Zn", "Zn", "La", "La", "La", "P", "La", "P", "P", "In", "In", "In", "La", "P", "P", "P", "P", "Al", "Al", "Al", "Al", "P", "P", "P", "P", "In", "In", "In", "In", "P", "P", "P", "P", "Al", "Al", "Al", "Al", "P", "P", "P", "P", "In", "In", "In", "In", "P", "P", "P", "P", "Al", "Al", "Al", "Al", "P", "P", "P", "P", "In", "In", "In", "In", "P", "P", "P", "P", "Al", "Al", "Al", "Al", "P", "P", "P", "P", "La", "La", "La", "La", "Zn", "La", "Zn", "P", "Zn", "Zn", "Zn", "P", "La", "La", "La", "La", "La", "Zn", "Zn", "Zn", "Zn", "Zn", "La", "La", "La", "La", "La"], "cartesian_positions_angstrom": [[3.447, 4.009, -15.26], [0.709, 2.403, -15.551], [5.429, 0.487, -15.091], [7.064, 6.778, -14.76], [1.437, 7.883, -14.822], [7.1, 4.383, -14.261], [1.606, 3.978, -13.647], [4.19, 6.095, -13.177], [3.855, 1.986, -13.099], [7.543, 1.578, -12.897], [1.926, -0.074, -12.424], [0.114, 5.809, -11.747], [5.731, 3.914, -11.518], [5.683, 7.932, -11.293], [2.598, 3.857, -10.567], [5.927, 1.964, -9.682], [5.737, 5.977, -9.566], [2.32, 8.163, -9.597], [0.085, 6.05, -8.553], [0.15, 1.969, -8.498], [3.93, 2.037, -8.16], [3.736, 6.029, -8.141], [0.062, 4.013, -7.157], [7.97, 8.03, -7.1], [3.997, 4.033, -6.874], [4.066, 8.036, -6.827], [6.083, -0.004, -5.662], [6.092, 4.022, -5.737], [1.953, 0.0, -5.717], [1.959, 4.007, -5.681], [6.018, 6.018, -4.14], [6.018, 2.006, -4.14], [2.006, 6.018, -4.14], [2.006, 2.006, -4.14], [0.0, 6.018, -2.588], [0.0, 2.006, -2.588], [4.012, 6.018, -2.588], [4.012, 2.006, -2.588], [0.0, 0.0, -1.294], [8.024, 4.012, -1.294], [4.012, 8.024, -1.294], [4.012, 4.012, -1.294], [6.018, 0.0, 0.0], [6.018, 4.012, 0.0], [2.006, 0.0, 0.0], [2.006, 4.012, 0.0], [6.018, 6.018, 1.552], [6.018, 2.006, 1.552], [2.006, 6.018, 1.552], [2.006, 2.006, 1.552], [0.0, 6.018, 3.104], [0.0, 2.006, 3.104], [4.012, 6.018, 3.104], [4.012, 2.006, 3.104], [0.0, 0.0, 4.398], [8.024, 4.012, 4.398], [4.012, 8.024, 4.398], [4.012, 4.012, 4.398], [6.016, 0.001, 5.718], [6.016, 4.003, 5.692], [2.008, 0.009, 5.718], [2.009, 3.986, 5.691], [2.059, 5.995, 7.209], [5.958, 5.999, 7.233], [6.021, 2.019, 7.252], [1.995, 2.015, 7.274], [8.033, 5.956, 8.692], [4.019, 2.029, 8.808], [3.995, 5.968, 8.862], [8.007, 2.025, 8.87], [8.014, 7.916, 9.965], [0.036, 4.091, 10.121], [4.027, 0.03, 10.057], [3.977, 3.947, 10.2], [1.98, 8.005, 11.403], [6.046, 7.904, 11.398], [6.019, 4.073, 11.625], [1.992, 3.991, 11.624], [7.842, 1.918, 12.388], [4.004, 6.111, 12.68], [0.128, 6.097, 12.911], [3.08, 1.715, 13.79], [6.068, 0.754, 14.742], [5.827, 3.838, 14.687], [0.552, 0.468, 15.455], [2.186, 6.852, 14.819], [0.62, 3.017, 15.524], [2.84, 4.487, 15.399], [6.534, 6.585, 15.655], [4.59, 1.879, 16.385], [6.913, 1.156, 18.008], [3.918, 7.188, 17.047], [0.756, 5.717, 17.35], [5.456, 4.393, 18.016], [2.303, 2.511, 18.13], [1.487, 7.841, 19.437], [6.795, 6.596, 19.712], [3.023, 5.19, 19.722], [7.814, 3.766, 19.804], [5.063, 2.506, 20.366], [7.598, 1.173, 21.712], [4.107, 7.802, 21.216], [0.903, 5.899, 21.806], [5.49, 4.939, 22.156], [2.282, 2.696, 22.064]]}, "structure_relaxed_in_r2scan": {"lattice_angstrom": [[8.024, 0.0, 0.0], [0.0, 8.024, 0.0], [-3.633, -0.391, 38.896]], "species": ["P", "Zn", "P", "Zn", "Zn", "Zn", "Zn", "La", "La", "La", "P", "La", "P", "P", "In", "In", "In", "La", "P", "P", "P", "P", "Al", "Al", "Al", "Al", "P", "P", "P", "P", "In", "In", "In", "In", "P", "P", "P", "P", "Al", "Al", "Al", "Al", "P", "P", "P", "P", "In", "In", "In", "In", "P", "P", "P", "P", "Al", "Al", "Al", "Al", "P", "P", "P", "P", "In", "In", "In", "In", "P", "P", "P", "P", "Al", "Al", "Al", "Al", "P", "P", "P", "P", "La", "La", "La", "La", "Zn", "La", "Zn", "P", "Zn", "Zn", "Zn", "P", "La", "La", "La", "La", "La", "Zn", "Zn", "Zn", "Zn", "Zn", "La", "La", "La", "La", "La"], "cartesian_positions_angstrom": [[3.472, 4.08, -15.312], [0.603, 2.396, -15.554], [5.471, 0.512, -15.102], [7.05, 6.743, -14.784], [1.422, 7.804, -14.887], [7.191, 4.37, -14.3], [1.65, 4.053, -13.723], [4.219, 6.139, -13.208], [3.804, 1.958, -13.163], [7.491, 1.546, -12.896], [1.88, -0.087, -12.53], [0.134, 5.794, -11.714], [5.65, 3.892, -11.496], [5.595, 7.964, -11.249], [2.755, 3.99, -10.764], [5.918, 1.963, -9.632], [5.719, 5.981, -9.55], [2.401, 8.155, -9.718], [0.092, 6.041, -8.544], [0.18, 1.958, -8.5], [3.889, 2.02, -8.14], [3.712, 6.031, -8.117], [0.068, 3.996, -7.166], [7.974, 8.026, -7.106], [4.0, 4.022, -6.872], [4.043, 8.037, -6.8], [6.081, -0.004, -5.654], [6.094, 4.017, -5.731], [1.937, -0.002, -5.686], [1.96, 4.008, -5.67], [6.018, 6.018, -4.14], [6.018, 2.006, -4.14], [2.006, 6.018, -4.14], [2.006, 2.006, -4.14], [0.0, 6.018, -2.588], [0.0, 2.006, -2.588], [4.012, 6.018, -2.588], [4.012, 2.006, -2.588], [0.0, 0.0, -1.294], [8.024, 4.012, -1.294], [4.012, 8.024, -1.294], [4.012, 4.012, -1.294], [6.018, 0.0, 0.0], [6.018, 4.012, 0.0], [2.006, 0.0, 0.0], [2.006, 4.012, 0.0], [6.018, 6.018, 1.552], [6.018, 2.006, 1.552], [2.006, 6.018, 1.552], [2.006, 2.006, 1.552], [0.0, 6.018, 3.104], [0.0, 2.006, 3.104], [4.012, 6.018, 3.104], [4.012, 2.006, 3.104], [0.0, 0.0, 4.398], [8.024, 4.012, 4.398], [4.012, 8.024, 4.398], [4.012, 4.012, 4.398], [6.018, -0.0, 5.717], [6.018, 3.997, 5.692], [2.012, 0.01, 5.711], [2.014, 3.976, 5.681], [2.094, 5.984, 7.192], [5.978, 5.994, 7.239], [6.049, 2.013, 7.267], [2.023, 2.01, 7.282], [8.072, 5.944, 8.658], [4.044, 2.029, 8.812], [4.015, 5.967, 8.84], [8.042, 2.015, 8.86], [8.072, 7.886, 9.94], [0.075, 4.098, 10.103], [4.049, 0.019, 10.046], [3.997, 3.954, 10.204], [2.02, 7.994, 11.419], [6.1, 7.848, 11.332], [6.046, 4.091, 11.59], [2.016, 4.003, 11.621], [7.797, 1.888, 12.363], [4.05, 6.18, 12.778], [0.18, 6.074, 12.979], [2.964, 1.761, 13.841], [5.899, 0.59, 14.634], [5.853, 3.73, 14.637], [0.391, 0.529, 15.321], [2.167, 6.983, 14.903], [0.681, 3.186, 15.484], [2.936, 4.593, 15.495], [6.458, 6.499, 15.672], [4.65, 1.904, 16.44], [6.99, 1.205, 18.035], [3.891, 7.263, 17.169], [0.729, 5.844, 17.371], [5.36, 4.46, 18.14], [2.344, 2.506, 18.113], [1.389, 7.9, 19.613], [6.75, 6.68, 19.763], [2.813, 5.274, 19.747], [7.895, 3.848, 19.821], [4.926, 2.376, 20.364], [7.46, 1.213, 21.905], [4.017, 7.706, 21.367], [0.761, 5.998, 21.981], [5.445, 4.854, 22.15], [2.229, 2.739, 22.151]]}}, {"contact_face": "(100)", "contact_strains_percent": [6.9, 6.9], "area_angstrom2": 64.4, "formula": "Al15In16La23P36Zn16", "electron_barrier_eV": 0.53, "hole_barrier_eV": 1.7, "interface_energy_J_per_m2": -1.95, "rough_electron_barriers_at_the_semiconductors_upper_and_lower_faces_from_the_field_in_its_middle_eV": [0.2, 0.87], "k_mesh": [4, 4, 1], "largest_force_eV_per_angstrom": 0.098, "relaxation_settled": true, "thickest_mixed_layer_angstrom": 5.0, "contact_atoms": 39, "contact_atoms_over_3.6_angstrom_from_the_semiconductors": 16, "structure_from_the_learned_potential": {"lattice_angstrom": [[8.024, 0.0, 0.0], [0.0, 8.024, 0.0], [2.756, -0.088, 40.394]], "species": ["Zn", "Zn", "Zn", "Zn", "P", "P", "P", "La", "La", "La", "La", "P", "In", "In", "In", "In", "La", "La", "P", "P", "P", "P", "Al", "Al", "Al", "Al", "P", "P", "P", "P", "In", "In", "In", "In", "P", "P", "P", "P", "Al", "Al", "Al", "Al", "P", "P", "P", "P", "In", "In", "In", "In", "P", "P", "P", "P", "Al", "Al", "Al", "Al", "P", "P", "P", "P", "In", "In", "In", "In", "P", "P", "P", "P", "La", "Al", "Al", "Al", "P", "P", "P", "P", "La", "La", "La", "La", "Zn", "Zn", "Zn", "Zn", "La", "La", "La", "La", "Zn", "Zn", "Zn", "Zn", "La", "La", "La", "La", "Zn", "Zn", "Zn", "Zn", "La", "La", "La", "La"], "cartesian_positions_angstrom": [[3.206, 0.126, -15.915], [2.922, 4.127, -15.937], [7.407, 4.103, -15.844], [7.27, 1.929, -14.667], [3.155, 6.098, -14.581], [7.22, 6.071, -14.425], [3.16, 2.113, -14.53], [5.197, 4.074, -13.491], [5.19, 0.023, -13.428], [1.26, 0.013, -13.255], [1.187, 4.087, -13.148], [7.081, 2.083, -12.188], [3.583, 2.354, -11.065], [3.661, 5.844, -11.073], [0.786, 6.334, -10.58], [1.022, 1.431, -10.381], [6.196, 3.995, -9.576], [6.026, 0.027, -9.548], [4.099, 6.007, -8.442], [4.115, 2.045, -8.436], [7.909, 6.036, -8.217], [7.883, 1.998, -8.202], [3.991, 4.028, -7.072], [3.926, 0.003, -7.085], [0.071, 4.032, -6.916], [0.001, 8.02, -6.89], [5.945, -0.001, -5.714], [6.013, 4.011, -5.719], [2.018, 0.002, -5.685], [2.066, 4.012, -5.684], [6.018, 6.018, -4.14], [6.018, 2.006, -4.14], [2.006, 6.018, -4.14], [2.006, 2.006, -4.14], [0.0, 6.018, -2.588], [0.0, 2.006, -2.588], [4.012, 6.018, -2.588], [4.012, 2.006, -2.588], [0.0, 0.0, -1.294], [8.024, 4.012, -1.294], [4.012, 8.024, -1.294], [4.012, 4.012, -1.294], [6.018, 0.0, 0.0], [6.018, 4.012, 0.0], [2.006, 0.0, 0.0], [2.006, 4.012, 0.0], [6.018, 6.018, 1.552], [6.018, 2.006, 1.552], [2.006, 6.018, 1.552], [2.006, 2.006, 1.552], [0.0, 6.018, 3.104], [0.0, 2.006, 3.104], [4.012, 6.018, 3.104], [4.012, 2.006, 3.104], [0.0, 0.0, 4.398], [8.024, 4.012, 4.398], [4.012, 8.024, 4.398], [4.012, 4.012, 4.398], [6.028, -0.017, 5.683], [6.019, 4.012, 5.754], [1.996, -0.025, 5.712], [2.001, 4.019, 5.692], [1.996, 2.002, 7.198], [5.988, 6.083, 7.276], [5.977, 1.925, 7.241], [2.011, 6.0, 7.258], [3.952, 5.959, 8.929], [8.087, 2.116, 8.932], [0.056, 5.894, 8.984], [3.922, 2.069, 8.872], [5.898, 3.967, 9.814], [1.583, 3.988, 9.916], [3.994, 0.02, 10.016], [8.057, 8.036, 10.056], [6.011, 8.063, 11.44], [2.003, 8.045, 11.504], [1.983, 4.019, 12.253], [5.988, 4.022, 12.587], [3.975, 6.088, 12.802], [8.01, 1.969, 12.831], [8.008, 6.077, 12.796], [3.971, 1.955, 12.837], [1.976, 4.049, 14.838], [5.96, 4.055, 14.996], [1.954, 8.023, 14.914], [5.991, 8.025, 15.03], [3.931, 2.017, 16.578], [3.902, 6.088, 16.61], [8.05, 1.976, 16.596], [8.022, 6.008, 16.599], [5.963, 4.016, 18.037], [6.007, 8.059, 18.131], [1.984, 4.012, 18.3], [1.921, 8.065, 18.431], [3.979, 1.952, 19.906], [4.067, 5.952, 19.891], [7.868, 2.184, 19.972], [7.967, 6.055, 19.909], [5.884, 4.133, 21.84], [6.006, 7.964, 21.742], [1.996, 4.098, 21.699], [1.884, 8.042, 21.385], [3.887, 1.969, 23.27], [3.738, 6.259, 23.468], [7.977, 2.014, 23.335], [7.982, 6.012, 23.472]]}, "structure_relaxed_in_r2scan": {"lattice_angstrom": [[8.024, 0.0, 0.0], [0.0, 8.024, 0.0], [2.874, -0.075, 40.604]], "species": ["Zn", "Zn", "Zn", "Zn", "P", "P", "P", "La", "La", "La", "La", "P", "In", "In", "In", "In", "La", "La", "P", "P", "P", "P", "Al", "Al", "Al", "Al", "P", "P", "P", "P", "In", "In", "In", "In", "P", "P", "P", "P", "Al", "Al", "Al", "Al", "P", "P", "P", "P", "In", "In", "In", "In", "P", "P", "P", "P", "Al", "Al", "Al", "Al", "P", "P", "P", "P", "In", "In", "In", "In", "P", "P", "P", "P", "La", "Al", "Al", "Al", "P", "P", "P", "P", "La", "La", "La", "La", "Zn", "Zn", "Zn", "Zn", "La", "La", "La", "La", "Zn", "Zn", "Zn", "Zn", "La", "La", "La", "La", "Zn", "Zn", "Zn", "Zn", "La", "La", "La", "La"], "cartesian_positions_angstrom": [[3.301, 0.092, -15.971], [2.788, 4.111, -15.98], [7.461, 4.067, -15.852], [7.235, 1.93, -14.642], [3.094, 6.094, -14.657], [7.208, 6.031, -14.511], [3.095, 2.086, -14.594], [5.143, 4.077, -13.519], [5.198, -0.019, -13.482], [1.192, -0.018, -13.283], [1.129, 4.09, -13.132], [7.084, 2.076, -12.138], [3.578, 2.312, -11.116], [3.606, 5.894, -11.082], [0.752, 6.295, -10.601], [1.087, 1.323, -10.346], [6.202, 3.991, -9.638], [6.012, 0.034, -9.668], [4.127, 6.015, -8.433], [4.112, 2.038, -8.439], [7.88, 6.02, -8.226], [7.882, 1.986, -8.219], [3.997, 4.029, -7.074], [3.953, 0.0, -7.077], [0.058, 4.022, -6.914], [-0.008, 8.008, -6.9], [5.956, 0.002, -5.688], [6.01, 4.009, -5.698], [2.018, 0.001, -5.687], [2.06, 4.012, -5.682], [6.018, 6.018, -4.14], [6.018, 2.006, -4.14], [2.006, 6.018, -4.14], [2.006, 2.006, -4.14], [0.0, 6.018, -2.588], [0.0, 2.006, -2.588], [4.012, 6.018, -2.588], [4.012, 2.006, -2.588], [0.0, 0.0, -1.294], [8.024, 4.012, -1.294], [4.012, 8.024, -1.294], [4.012, 4.012, -1.294], [6.018, 0.0, 0.0], [6.018, 4.012, 0.0], [2.006, 0.0, 0.0], [2.006, 4.012, 0.0], [6.018, 6.018, 1.552], [6.018, 2.006, 1.552], [2.006, 6.018, 1.552], [2.006, 2.006, 1.552], [0.0, 6.018, 3.104], [0.0, 2.006, 3.104], [4.012, 6.018, 3.104], [4.012, 2.006, 3.104], [0.0, 0.0, 4.398], [8.024, 4.012, 4.398], [4.012, 8.024, 4.398], [4.012, 4.012, 4.398], [6.022, -0.001, 5.669], [6.018, 4.012, 5.753], [2.004, -0.001, 5.697], [2.005, 4.013, 5.705], [2.014, 2.002, 7.251], [6.01, 6.103, 7.271], [6.01, 1.921, 7.268], [2.014, 6.022, 7.254], [3.961, 5.945, 8.903], [8.084, 2.102, 8.918], [0.059, 5.924, 8.921], [3.961, 2.082, 8.897], [5.982, 4.011, 9.866], [1.879, 4.013, 9.861], [4.006, 0.004, 10.009], [8.025, 8.026, 10.022], [6.011, 8.029, 11.438], [1.999, 8.027, 11.476], [1.989, 4.013, 12.252], [6.004, 4.013, 12.622], [3.979, 6.075, 12.835], [8.026, 1.957, 12.836], [8.024, 6.071, 12.833], [3.981, 1.954, 12.846], [2.013, 4.035, 14.816], [5.875, 4.031, 15.019], [1.957, 8.009, 14.85], [5.968, 8.033, 15.028], [3.882, 1.904, 16.591], [3.888, 6.102, 16.617], [8.052, 1.963, 16.55], [8.047, 6.069, 16.561], [5.959, 4.005, 17.966], [6.043, 8.046, 18.083], [1.947, 4.002, 18.261], [1.805, 8.081, 18.574], [3.936, 2.063, 19.96], [4.02, 6.059, 19.946], [7.795, 2.148, 20.036], [7.904, 5.916, 19.998], [5.769, 4.142, 22.051], [6.176, 7.969, 21.956], [2.17, 4.082, 21.925], [1.783, 8.051, 21.445], [3.935, 1.852, 23.512], [3.78, 6.322, 23.637], [8.068, 2.078, 23.593], [8.096, 5.971, 23.643]]}}, {"contact_face": "(110)", "contact_strains_percent": [6.9, 0.8], "area_angstrom2": 64.4, "formula": "Al16In16La19P38Zn14", "electron_barrier_eV": 0.61, "hole_barrier_eV": 1.62, "interface_energy_J_per_m2": -1.86, "rough_electron_barriers_at_the_semiconductors_upper_and_lower_faces_from_the_field_in_its_middle_eV": [0.16, 1.07], "k_mesh": [6, 2, 1], "largest_force_eV_per_angstrom": 0.113, "relaxation_settled": true, "thickest_mixed_layer_angstrom": 5.7, "contact_atoms": 33, "contact_atoms_over_3.6_angstrom_from_the_semiconductors": 11, "structure_from_the_learned_potential": {"lattice_angstrom": [[4.012, 4.012, 0.0], [-8.024, 8.024, 0.0], [1.849, -2.372, 38.193]], "species": ["Zn", "Zn", "P", "P", "Zn", "La", "La", "La", "P", "La", "P", "P", "In", "La", "In", "In", "La", "In", "P", "P", "P", "P", "Al", "Al", "Al", "Al", "P", "P", "P", "P", "In", "In", "In", "In", "P", "P", "P", "P", "Al", "Al", "Al", "Al", "P", "P", "P", "P", "In", "In", "In", "In", "P", "P", "P", "P", "Al", "Al", "Al", "Al", "P", "P", "P", "P", "In", "In", "In", "In", "P", "P", "P", "P", "Al", "Al", "Al", "Al", "P", "P", "P", "P", "La", "La", "La", "La", "Zn", "La", "P", "La", "Zn", "La", "Zn", "Zn", "Zn", "Zn", "Zn", "Zn", "La", "La", "La", "Zn", "Zn", "Zn", "La", "La", "La"], "cartesian_positions_angstrom": [[-3.965, 10.816, -16.307], [-0.089, 9.156, -16.408], [0.44, 1.003, -15.383], [-0.134, 5.001, -14.759], [-2.712, 7.97, -15.55], [-2.029, 2.874, -14.51], [-5.722, 6.668, -13.812], [1.663, 2.968, -13.195], [-4.236, 9.212, -14.274], [-1.639, 6.709, -12.937], [-0.862, 1.608, -12.151], [-3.502, 4.601, -12.361], [0.846, 5.209, -10.946], [-7.46, 8.034, -10.294], [-4.165, 8.94, -11.494], [-0.952, 9.942, -10.681], [-1.932, 4.03, -9.708], [1.868, 2.809, -9.499], [0.07, 5.974, -8.414], [-3.954, 10.096, -8.271], [-0.165, 2.015, -8.205], [-3.853, 5.933, -8.397], [-4.015, 7.999, -7.106], [0.055, 4.06, -6.931], [-0.102, 7.98, -7.059], [0.013, -0.008, -6.883], [-2.051, 8.012, -5.725], [-5.964, 8.018, -5.69], [2.016, 4.019, -5.635], [-2.048, 4.025, -5.735], [-2.006, 6.018, -4.14], [-2.006, 10.03, -4.14], [2.006, 2.006, -4.14], [2.006, 6.018, -4.14], [0.0, 6.018, -2.588], [-4.012, 6.018, -2.588], [-4.012, 10.03, -2.588], [0.0, 2.006, -2.588], [0.0, 8.024, -1.294], [-4.012, 8.024, -1.294], [0.0, 0.0, -1.294], [0.0, 4.012, -1.294], [-2.006, 8.024, 0.0], [-6.018, 8.024, 0.0], [2.006, 4.012, 0.0], [-2.006, 4.012, 0.0], [-2.006, 6.018, 1.552], [-2.006, 10.03, 1.552], [2.006, 2.006, 1.552], [2.006, 6.018, 1.552], [0.0, 6.018, 3.104], [-4.012, 6.018, 3.104], [-4.012, 10.03, 3.104], [0.0, 2.006, 3.104], [0.0, 8.024, 4.398], [-4.012, 8.024, 4.398], [0.0, 0.0, 4.398], [0.0, 4.012, 4.398], [-2.005, 8.017, 5.719], [-6.013, 8.022, 5.716], [2.003, 4.0, 5.703], [-2.009, 4.005, 5.712], [-2.008, 10.028, 7.243], [2.007, 6.003, 7.227], [-1.993, 6.008, 7.244], [1.974, 2.007, 7.241], [-4.003, 5.986, 8.82], [-4.031, 10.091, 8.8], [-0.027, 1.998, 8.823], [0.019, 5.914, 8.821], [-4.029, 8.067, 9.976], [0.036, 7.932, 10.017], [-0.075, 0.032, 10.129], [0.038, 3.942, 10.171], [-1.998, 8.002, 11.329], [-6.022, 8.078, 11.524], [-1.964, 3.931, 11.67], [1.96, 3.961, 11.622], [-0.109, 6.081, 12.693], [-3.846, 9.982, 12.666], [-4.02, 6.032, 12.332], [-0.049, 1.853, 12.873], [-2.69, 7.396, 14.827], [-2.124, 4.274, 15.157], [-4.276, 11.432, 15.049], [1.072, 4.188, 16.018], [-1.059, 9.267, 15.212], [-5.465, 8.33, 15.574], [-0.574, 6.834, 16.089], [-0.313, 1.632, 16.034], [-3.511, 6.098, 17.226], [-1.111, 5.527, 18.269], [-5.07, 7.675, 18.543], [1.074, 1.806, 18.351], [-1.974, 8.567, 18.298], [-4.136, 11.095, 18.007], [1.862, 6.668, 18.473], [-0.489, 6.921, 20.522], [-2.634, 10.722, 20.571], [3.564, 4.864, 20.453], [-3.432, 5.869, 20.897], [-5.23, 9.26, 21.144], [0.586, 3.852, 20.856]]}, "structure_relaxed_in_r2scan": {"lattice_angstrom": [[4.012, 4.012, 0.0], [-8.024, 8.024, 0.0], [1.91, -2.356, 38.243]], "species": ["Zn", "Zn", "P", "P", "Zn", "La", "La", "La", "P", "La", "P", "P", "In", "La", "In", "In", "La", "In", "P", "P", "P", "P", "Al", "Al", "Al", "Al", "P", "P", "P", "P", "In", "In", "In", "In", "P", "P", "P", "P", "Al", "Al", "Al", "Al", "P", "P", "P", "P", "In", "In", "In", "In", "P", "P", "P", "P", "Al", "Al", "Al", "Al", "P", "P", "P", "P", "In", "In", "In", "In", "P", "P", "P", "P", "Al", "Al", "Al", "Al", "P", "P", "P", "P", "La", "La", "La", "La", "Zn", "La", "P", "La", "Zn", "La", "Zn", "Zn", "Zn", "Zn", "Zn", "Zn", "La", "La", "La", "Zn", "Zn", "Zn", "La", "La", "La"], "cartesian_positions_angstrom": [[-4.05, 10.891, -16.249], [-0.178, 9.033, -16.373], [0.347, 1.068, -15.414], [-0.178, 5.003, -14.717], [-2.654, 7.986, -15.408], [-2.121, 2.926, -14.591], [-5.587, 6.603, -13.827], [1.598, 2.971, -13.32], [-4.266, 9.281, -14.337], [-1.569, 6.646, -12.757], [-0.933, 1.688, -12.154], [-3.535, 4.616, -12.312], [0.907, 5.111, -10.908], [-7.502, 8.041, -10.392], [-4.211, 8.986, -11.556], [-0.972, 9.994, -10.638], [-1.923, 4.008, -9.707], [1.894, 2.794, -9.406], [0.031, 5.983, -8.412], [-3.892, 10.081, -8.276], [-0.178, 2.006, -8.203], [-3.807, 5.94, -8.381], [-4.002, 7.989, -7.096], [0.049, 4.073, -6.925], [-0.09, 7.983, -7.046], [0.04, -0.018, -6.89], [-2.044, 8.014, -5.704], [-5.953, 8.024, -5.681], [2.029, 4.013, -5.643], [-2.039, 4.016, -5.718], [-2.006, 6.018, -4.14], [-2.006, 10.03, -4.14], [2.006, 2.006, -4.14], [2.006, 6.018, -4.14], [0.0, 6.018, -2.588], [-4.012, 6.018, -2.588], [-4.012, 10.03, -2.588], [0.0, 2.006, -2.588], [0.0, 8.024, -1.294], [-4.012, 8.024, -1.294], [0.0, 0.0, -1.294], [0.0, 4.012, -1.294], [-2.006, 8.024, 0.0], [-6.018, 8.024, 0.0], [2.006, 4.012, 0.0], [-2.006, 4.012, 0.0], [-2.006, 6.018, 1.552], [-2.006, 10.03, 1.552], [2.006, 2.006, 1.552], [2.006, 6.018, 1.552], [0.0, 6.018, 3.104], [-4.012, 6.018, 3.104], [-4.012, 10.03, 3.104], [0.0, 2.006, 3.104], [0.0, 8.024, 4.398], [-4.012, 8.024, 4.398], [0.0, 0.0, 4.398], [0.0, 4.012, 4.398], [-2.003, 8.021, 5.706], [-6.013, 8.017, 5.705], [2.005, 4.004, 5.689], [-2.009, 4.01, 5.704], [-1.997, 10.024, 7.254], [2.004, 6.002, 7.232], [-1.986, 6.015, 7.251], [1.991, 2.006, 7.24], [-3.99, 5.992, 8.816], [-4.02, 10.083, 8.79], [-0.016, 2.005, 8.792], [0.018, 5.933, 8.816], [-3.997, 8.063, 9.985], [0.045, 7.944, 10.025], [-0.068, 0.044, 10.101], [0.026, 3.941, 10.15], [-1.98, 8.01, 11.353], [-6.009, 8.072, 11.474], [-1.974, 3.943, 11.644], [1.972, 3.971, 11.551], [-0.095, 6.086, 12.723], [-3.85, 10.01, 12.642], [-4.024, 6.024, 12.377], [-0.038, 1.883, 12.894], [-2.594, 7.466, 14.637], [-2.186, 4.321, 15.082], [-4.292, 11.53, 14.975], [1.03, 4.226, 16.064], [-1.127, 9.293, 15.368], [-5.407, 8.333, 15.526], [-0.635, 6.854, 16.162], [-0.3, 1.66, 16.011], [-3.521, 6.022, 17.326], [-1.117, 5.514, 18.343], [-5.059, 7.678, 18.562], [1.012, 1.78, 18.338], [-2.013, 8.551, 18.43], [-4.094, 10.999, 17.899], [1.806, 6.648, 18.502], [-0.466, 6.954, 20.59], [-2.656, 10.785, 20.588], [3.592, 4.762, 20.404], [-3.401, 5.94, 20.994], [-5.271, 9.352, 21.153], [0.505, 3.853, 20.952]]}}], "notes_on_the_results": {"notes": ["in cells 1, 2, 3 and 4 the two interfaces together are rich in the semiconductor's anions, as the search could choose among a face's endings and add atoms; a real contact with fewer to draw on could have another barrier", "in all of its cells the two crystals have mixed, so the interface isn't abrupt: the barrier there is that of the mixed layer found, and not of the contact's own crystal and face, and the interface energy includes the heat of that reaction, as far as this thin cell and short search let it go", "the search could add or remove atoms at the chemical potentials given, as if from a reservoir, and the interface energy includes what that gained; had the two crystals been their only source, with pure elements left over or the alloy's proportions shifted, the same cells would give −1.42 J/m², or less if those elements reacted in turn", "in cell 4 the thin contact has sheared, changed its structure or lost its order, as most atoms in its middle have left its crystal's sites, and the interface energy includes what that gained", "along (001) this ordered alloy is a stack of pure planes, and the search tried only three of each face's four endings, so which parent compound's layer meets the contact, and a surplus of up to a plane, may come from that limit or from only a slight preference"]}, "run_times": ["structure search with the learned potential PET-MAD, 6 runs (101 to 161 atoms): 409 to 1,160 s each on 16 vCPUs (AMD EPYC).", "r²SCAN relaxation in our DFT code, 4 runs (101 to 106 atoms): 123 to 284 s each on 16 vCPUs (AMD EPYC).", "r²SCAN single point in our DFT code (101 atoms): 454 s on 16 vCPUs (AMD EPYC).", "r²SCAN single point in our DFT code, 3 runs (103 to 106 atoms): 70 to 106 s each on 16 vCPUs (AMD EPYC)."]}